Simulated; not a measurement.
{"formula": "Nb4Ge2CN", "space_group": "P-3m1", "property": "Bader charges", "method": {"name": "r²SCAN, with Bader's analysis of the density", "program": "our DFT code", "known_error": "In our tests on over 100 crystals, our DFT code's and VASP's mean charges of an element differed by 0.01 e in the median, and by about 0.3 e at most, in perchlorates, where our DFT code's match a calculation with all the electrons."}, "notes": ["A Bader charge is not an oxidation state: in a salt it's usually smaller, and in an alloy it also counts how the atoms share the space.", "Our own script averages the atoms' charges, and gives any maximum of the density on a bond between two like atoms of a non-metal or metalloid to those atoms.", "Electrons between the atoms, as in an electride, count as an atom's unless the density has a maximum there."], "structure": {"cell": {"a": 3.279, "c": 12.244}, "sites": [["Nb", "2d", "1/3", "2/3", 0.094], ["Nb", "2d", "1/3", "2/3", 0.4099], ["Ge", "2d", "1/3", "2/3", 0.7473], ["C", "1a", 0, 0, 0], ["N", "1b", 0, 0, 0.5]], "relaxed_in": "r²SCAN", "starting_structure": "a calculated one from the Open Quantum Materials Database"}, "values": {"mean_charges_e": {"Nb": 1.38, "Ge": -0.95, "C": -1.86, "N": -1.75}, "mean_basin_volumes_Å3": {"Nb": 13.0, "Ge": 19.9, "C": 11.7, "N": 10.4}}, "ground_state": {"method": "r²SCAN", "program": "our DFT code", "energy_above_hull_meV_per_atom": 86, "magnetic_order": "none"}, "run_times": {"this_property": ["Our DFT code, r²SCAN single point with Bader charges (8 atoms, 900 k-points): 38 s on 4 vCPUs (Intel Xeon)."]}}